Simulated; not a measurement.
{"formula": "BaCaO2", "space_group": "Pnma", "property": "Seebeck coefficient against doping and temperature", "of": {"carriers": "electrons"}, "method": {"name": "Boltzmann equation at a constant relaxation time, on HSE06's bands with spin–orbit coupling, as our own script fitted them to its levels and r²SCAN's", "program": "The DFT code and BoltzTraP2 26.3.1", "known_error": "In our only tests with gaps over 1 eV in r²SCAN, on three oxides and TiCoSb, whose gaps reach 2.2 eV, it fell short of all 14 measured coefficients, typically by a third. Our checks add no k-points between the lines that a note describes, so a value can occasionally be off by several times what they show, above all where many bands cross near an edge, as in a supercell."}, "notes": ["Each mass is that of one parabolic band with as many electrons and the same conductivity or Seebeck coefficient.", "The values without an axis are for grains of all orientations side by side.", "While one sign of carrier conducts, the coefficient depends on how the relaxation time changes with energy, and not on its length. The second set of values has scattering in proportion to the density of states, which in doped crystals missed measurements by more, nearly always falling short, and sometimes had the wrong sign.", "Doping only moves the Fermi level in the static crystal's bands, which is crude at 10²¹ per cm³. Phonon drag and polarons are left out, and whether the crystal can be so doped or so heated isn't calculated.", "The remaining notes are on the crystal's structure and ground state.", "The gap in r²SCAN is typically 20 to 30% too narrow, by our tests."], "values": {"net_doping_per_cm3": [1e+18, 1e+19, 1e+20, 1e+21], "seebeck_coefficient_microvolt_per_K": {"300 K": [-455, -261, -97, -30], "600 K": [-548, -351, -168, -63], "900 K": [-609, -411, -224, -96]}, "seebeck_coefficient_with_scattering_by_density_of_states_microvolt_per_K": {"300 K": [-408, -217, null, -20], "600 K": [-494, -298, -118, -20], "900 K": [-544, -347, -158, -26]}, "seebeck_coefficient_by_axis_microvolt_per_K": {"a": {"300 K": [-454, -261, -99, -37], "600 K": [-552, -356, -175, -71], "900 K": [-619, -422, -235, -102]}, "b": {"300 K": [-456, -262, -98, -34], "600 K": [-550, -353, -171, -70], "900 K": [-614, -417, -230, -105]}, "c": {"300 K": [-453, -259, null, null], "600 K": [-539, -342, null, null], "900 K": [null, null, null, null]}}, "conductivity_over_relaxation_time_1e18_per_ohm_m_s": {"300 K": [0.038, 0.38, 3.7, 28], "600 K": [0.036, 0.36, 3.5, 28], "900 K": [0.034, 0.34, 3.3, 26]}, "conductivity_over_relaxation_time_by_axis_1e18_per_ohm_m_s": {"a": {"300 K": [0.031, 0.31, 3.0, 29], "600 K": [0.03, 0.3, 2.9, 28], "900 K": [0.029, 0.29, 2.9, 27]}, "b": {"300 K": [0.05, 0.5, 4.9, 42], "600 K": [0.049, 0.49, 4.8, 41], "900 K": [0.047, 0.47, 4.6, 39]}, "c": {"300 K": [0.033, 0.33, 3.1, null], "600 K": [0.03, 0.3, null, null], "900 K": [null, null, null, null]}}, "fermi_level_above_the_conduction_band_bottom_eV": {"300 K": [-0.07, -0.01, 0.1, 0.39], "600 K": [-0.2, -0.08, 0.07, 0.38], "900 K": [-0.35, -0.17, 0.03, 0.35]}, "conductivity_mass_in_electron_masses": {"300 K": [0.74, 0.74, 0.77, 0.99], "600 K": [0.78, 0.78, 0.8, 1.0], "900 K": [0.83, 0.83, 0.85, 1.1]}, "seebeck_mass_in_electron_masses": {"300 K": [0.74, 0.74, 0.75, 1.0], "600 K": [0.76, 0.76, 0.78, 1.1], "900 K": [0.81, 0.82, 0.84, 1.1]}, "highest_power_factor_over_relaxation_time_1e10_W_per_m_K2_s": {"300 K": 3.6, "600 K": 11, "900 K": 24}, "doping_at_that_power_factor_per_cm3": {"300 K": 6e+19, "600 K": 1e+21, "900 K": 1e+21}, "seebeck_coefficient_at_that_power_factor_microvolt_per_K": {"300 K": -132, "600 K": -63, "900 K": -96}, "with_a_coefficient_of_at_least_100_microvolt_per_K": {"highest_power_factor_over_relaxation_time_1e10_W_per_m_K2_s": {"600 K": null, "900 K": 24}, "doping_at_that_power_factor_per_cm3": {"600 K": null, "900 K": 9e+20}, "seebeck_coefficient_at_that_power_factor_microvolt_per_K": {"600 K": null, "900 K": -101}}, "gap_of_these_bands_eV": 4.26}, "structure": {"cell": {"a": 6.256, "b": 3.713, "c": 12.127}, "sites": [["Ba", "4c", 0.0896, 0.25, 0.1421], ["Ca", "4c", 0.413, 0.25, 0.8926], ["O", "4c", 0.1561, 0.25, 0.752], ["O", "4c", 0.2158, 0.25, 0.4817]], "relaxed_in": "r²SCAN", "starting_structure": "a calculated one from the Materials Project"}, "ground_state": {"method": "r²SCAN", "program": "dft", "energy_above_hull_meV_per_atom": 59, "magnetic_order": "none"}, "notes_on_the_results": {"notes": ["The bands are r²SCAN's, corrected by a fit to HSE06's own levels at 38 k-points. Near the edges the fit misses a point that is left out of it by about 2 meV, on average.", "The bands have a gap of 4.26 eV, against a gap of 3.30 eV in r²SCAN with spin–orbit coupling.", "The sums count the calculated bands' states within 1.2 eV of the band edges, with BoltzTraP2's limit on the Fermi function's argument (fd._FD_XMAX) set to 60. For the second set, our script finds the mean squared velocity at each energy in bins of 0.005 meV, on up to eight randomly shifted k-meshes.", "BoltzTraP2 interpolated the bands from 203 k-points that symmetry leaves distinct, and misses further points near the edges by about 1 meV. The crystal's lattice planes lie up to 12.1 Å apart, so each k-point near a band edge was put on a line of 12 across the zone, at right angles to those planes. As a check, the sums were repeated with lines of half as many, and with a Fourier series that is smoother from one line to the next, each time with other random shifts. That changes the given tables of Seebeck coefficients and conductivities by 5% or less, with a coefficient's size taken as at least 86 μV/K and at most 500. Any that it changes by over 5%, or doesn't give, is null, as is an axis's coefficient wherever its conductivity is. So is any mass or power factor that rests on one, or itself changes by over 10%, or whose best doping isn't settled.", "The highest power factor is sought among the dopings of 10¹⁷ to 10²¹ per cm³ that give the coefficient the carriers' own sign, and leave the Fermi level within 0.5 eV of the gap. At 600 and 900 K it is still rising at one of those limits. At 600 and 900 K its coefficient is under 100 μV/K in size, so the carriers' own conduction of heat would leave a poor thermoelectric."]}, "run_times": {"this_property": ["r²SCAN+SOC single point with band energies, 3 runs (16 atoms, 30 k-points): from 6 s (bands at 8 k-points) to 37 s (bands at 73 k-points) on 16 vCPUs (AMD EPYC), summing to 63 s.", "Gaussian-process model of a hybrid's correction to the bands, 3 runs: 1 to 2 s each on 4 vCPUs (AMD EPYC), summing to 4 s.", "HSE06+SOC single point with band energies, 2 runs (16 atoms, 18 k-points, light settings): 86 s (bands at 12 k-points) and 1.9 min (bands at 18 k-points) on 16 vCPUs (AMD EPYC).", "r²SCAN+SOC single point with band energies, 2 runs (16 atoms, 30 k-points, bands at 64 k-points): 26 to 27 s each on 16 vCPUs (Intel Xeon).", "BoltzTraP2, band interpolation and Boltzmann transport, 3 runs (16 atoms, 18 bands): from 27 s to 29 s (both of those: 203 irreducible k-points) on 4 vCPUs (AMD EPYC), summing to 83 s.", "Together these used 90 vCPU-minutes."]}}